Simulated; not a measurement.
{"formula": "CuScS2", "space_group": "C2/m", "property": "relaxed structure and formation energy", "method": {"name": "r²SCAN", "program": "dft", "known_error": "On compounds other than oxides and halides in our tests, it missed measured formation enthalpies by 0.06 eV per atom and volumes by 1.6% on average. Its competing phases and elements may have used any of our builds. Put on one zero, their energies agreed within 0.13 meV per atom in nine of ten, but about one magnetic run in fifty ended in another state."}, "notes": ["A learned potential took the relaxation's first steps, and DFT finished it. No distortion of lower symmetry was looked for, except any that an order of spins or orbitals brings, so the crystal may be unstable against one.", "The hull is built from a list of measured and predicted phases of these elements, in the same method. Most of those were relaxed by a learned potential and then loosely by DFT, which in a few left the potential's cell as it was.", "In our tests the cohesive energies of 22 transition metals missed by 0.4 eV per atom on average, and a compound carries its elements' errors in proportion.", "A label such as S1 counts that element's sites, in the structure's order.", "The formation energy is relative to fcc Cu, hcp Sc (ferromagnetic in r²SCAN, unlike the real metal; the moments lower that metal by about 40 meV per Sc atom) and orthorhombic S₈.", "r²SCAN puts Cu's and Ag's filled d levels too high, so such a compound's gap is typically 0.6 to 1.1 eV too narrow, and can close."], "values": {"formation_energy_eV_per_atom": -1.493, "energy_above_hull_meV_per_atom": 0, "cohesive_energy_eV_per_atom": 4.95, "band_gap_eV": 1.21, "gap_is_direct": true, "least_direct_gap_eV": 1.21, "density_g_per_cm3": 3.95, "volume_Å3_per_atom": 18.16, "magnetic_order": "none", "dimensions_of_bonding": 3, "is_polar": false, "nearest_neighbours_Å": {"Cu–S": 2.29, "Sc–S": 2.58}, "neighbours": {"Cu": "4 S (3 at 2.29 and 1 at 2.39 Å), 1 Cu at 2.66 Å and 3 Sc (1 at 3.13 and 2 at 3.17 Å) [CuS₄ tetrahedron, angles 106 to 113°]", "Sc": "6 S (3 at 2.58, 2 at 2.61 and 1 at 2.62 Å), 3 Cu (1 at 3.13 and 2 at 3.17 Å) and 6 Sc (2 at 3.68, 2 at 3.73 and 2 at 3.76 Å) [ScS₆ octahedron]", "S1": "2 Cu at 2.29 and 2.39 Å and 3 Sc (2 at 2.58 and 1 at 2.62 Å)", "S2": "2 Cu at 2.29 Å (109° apart) and 3 Sc (1 at 2.58 and 2 at 2.61 Å)"}, "lowest_mixture_of_other_formulas": [{"formula": "Cu3ScS3", "space_group": "R-3", "share_of_atoms": 0.583, "formation_energy_eV_per_atom": -0.939, "structure_is_from": "the Materials Project"}, {"formula": "Sc2S3", "space_group": "Fddd", "share_of_atoms": 0.417, "formation_energy_eV_per_atom": -2.197, "structure_is_from": "the Materials Project"}], "energy_above_that_mixture_meV_per_atom": -30}, "measured": ["Measured on ScCuS2 (P3m1): band gap 1.8 eV (optical absorption).", "Measured on ScCuS2 (P3m1): band gap 2.05 eV (powder, diffuse reflection spectroscopy).", "Measured on ScCuS2 (P3m1): smallest direct gap 2.3 eV (optical absorption).", "Measured on ScCuS2 (P3m1): volume 18.40 Å³/atom (diffraction)."], "structure": {"cell": {"a": 13.703, "b": 3.73, "c": 6.441, "beta": 118.02}, "sites": [["Cu", "4i", 0.0573, 0, 0.3806], ["Sc", "4i", 0.2522, 0, 0.2557], ["S", "4i", 0.1316, 0, 0.7979], ["S", "4i", 0.3713, 0, 0.7061]], "relaxed_in": "r²SCAN", "before_relaxation": {"source": "a guess, made by putting other elements into another crystal's structure, and relaxing or resizing it with learned potentials", "space_group": "C2/m", "cell": {"a": 13.704, "b": 3.742, "c": 6.439, "beta": 117.65}, "sites": [["Cu", "4i", 0.0571, 0, 0.3814], ["Sc", "4i", 0.2527, 0, 0.2569], ["S", "4i", 0.1319, 0, 0.7996], ["S", "4i", 0.371, 0, 0.7047]]}}, "notes_on_the_results": {"notes": ["Through its 4 S, Cu shares edges with 1 Cu and 3 Sc, and corners with 2 Cu (Cu–S–Cu 109°) and 6 Sc. Through its 6 S, Sc shares edges with 3 Cu and 6 Sc, and corners with 6 Cu.", "Another structure of this formula, a measured one (COD 1527295) in space group P3m1, is level with the crystal, and has nearly the same volume.", "The relaxed crystal is itself among the listed phases, one built by analogy with a form of CuScSe₂.", "No moments survive from a start with parallel spins.", "The band gap is direct, at Γ."]}, "run_times": {"relaxation_and_ground_state": ["The learned potential PET-MAD, first guess at the structure, which DFT may not use (8 atoms): 17 s on 4 vCPUs (AMD EPYC).", "r²SCAN single point, 2 runs (8 atoms): 10 s (60 k-points, spin-polarised) and 13 s (240 k-points) on 4 vCPUs (AMD EPYC).", "r²SCAN relaxation (8 atoms, 60 k-points, 5 steps): 10 s on 4 vCPUs (AMD EPYC).", "r²SCAN single point with band energies, 2 runs (8 atoms, 60 k-points): 7 s (bands at 12 k-points) and 14 s (bands at 112 k-points) on 4 vCPUs (AMD EPYC).", "Together these used 4.7 vCPU-minutes."]}}